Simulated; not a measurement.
{"subject": "Diffusion of one Ru adatom on one layer of pseudomorphic Au on Ru(0001)", "series": ["Adatoms on one layer of pseudomorphic Au on Ru(0001), in which the adatom changes", "Ru adatoms on Ru(0001), with a pseudomorphic cap beneath them, in which the cap changes"], "substrate": "The cell has Au₁₆Ru₄₈ and one adatom, in 10.79 × 10.79 Å at 60°, and is 21.9 Å high. It was cut from the hcp crystal (a = 2.697 Å in r²SCAN+rVV10, and r²SCAN+rVV10's c/a of 1.577), with close-packed rows along x, and its lowest 32 atoms are held. The added element's arrangement is a chosen model, begun on the sites that continue the metal's own stacking, and wasn't compared with others, such as mixed, clustered or misfitted ones. The clean slab was relaxed in each semilocal method, also from one random shake, which found nothing lower by over 0.02 eV. No other reconstruction was tried, whatever the real face does.", "method": {"r²SCAN+rVV10": "Plane-wave PAW in the DFT code, with a cutoff of 450 eV (the middle of a smooth one), 3 × 3 k-points centred on Γ, Gaussian smearing of 0.15 eV extrapolated to zero, and a dipole correction. Spin is collinear, with a free moment. Each site and saddle is converged to 0.03 eV/Å on DFT's own forces, and each saddle's DFT curvature along its path is negative or nearly zero, unless a doubt says otherwise. Forces had an SCF tolerance of 1e-6 eV an atom, which is looser than the default. Each energy had the default, and the program's search for lower electronic states.", "PBEsol": "Converged in the same way at its own lattice constant (-0.2%), with a cutoff of 420 eV. Its points began at r²SCAN+rVV10's, and it had no search of its own for other sites or paths.", "RPBE": "Converged in the same way at its own lattice constant (+1.4%), with a cutoff of 420 eV. Its points began at r²SCAN+rVV10's, and it had no search of its own for other sites or paths.", "search": "The learned potential PET-MAD-S v1.6.0 and then PET-OMat-S v1.0.0, corrected to this case's 35 r²SCAN+rVV10 points, proposed the structures. From 6 unlike places it found 3 sites and traced 3 paths between sites, and 6 exchanges with one surface atom, of which DFT followed the lowest if it came within about 0.6 eV of the hops. Every energy here is DFT's, but which sites a saddle joins, and the stability of each point in other directions, rest on that corrected potential. An exchange that DFT didn't follow can still end far below the adatom's lowest site.", "left_out": "The energies have no zero-point or thermal part, and no spin–orbit coupling. The cell is neutral, and the surface has no defects but those named."}, "known_errors": ["No measurement on a strained, capped, alloyed or partly covered metal was compared. Against 87 measured barriers on flat faces, mostly of metals, r²SCAN+rVV10's median error is 26% (0.08 eV), more often too high than too low, which misses our mark of 20%. Between cases that share an adatom or a substrate and differ by over 0.1 eV, it has the right order in 169 of 186 pairs, with a mean error of 47% of the mean difference. The measurements have errors too, and those of different laboratories sometimes differ severalfold. On the 67 that all three have, the median errors are 25% in r²SCAN+rVV10, 26% in PBEsol and 19% in RPBE.", "Against 26 measured adsorption energies of metal atoms, nearly all on metals, r²SCAN+rVV10's median error is 26% (0.53 eV; always guessing the measured median gives 15%), and it binds too strongly in 21. That misses our mark of 10%.", "A harder search from other starts, begun on another potential, was made for 24 random cases of this sort. It changed none of 31 barriers by over 0.03 eV, and 2 more had a value in only one of the searches. Rearranged structures are only met by chance, and it met one over 0.1 eV below the usual search's lowest in 1 of those cases. In one its lowest site was 1.6 eV (20%) higher.", "In 15 random cases on flat metals, two more layers with a finer k-mesh and more vacuum changed barriers by a mean of 0.01 eV (2% of their mean size) and at most 0.03 eV, and adsorption energies by a mean of 0.04 eV (1% or less of their mean size) and at most 0.14 eV. In 1 case the larger cell gave no barrier. In one more the two cells' lowest sites were unlike structures, 2.8 eV apart.", "In 11 random cases on flat metals, a wider cell changed barriers by a mean of 0.01 eV (3% of their mean size) and at most 0.07 eV, and adsorption energies by a mean of 0.04 eV (1% of their mean size) and at most 0.11 eV. In one more the two cells' lowest sites were unlike structures, 1.1 eV apart."], "meanings": "An adsorption energy is from the clean slab and the free atom, and is negative where the atom binds. A barrier for hopping is the highest saddle on the lowest route that was found from the adatom's lowest site to a copy of it, less that site's energy. A structure counts as rearranged, and not as a site, if an atom of the slab has left its place, or if the adatom lies over 2 Å below where it would touch the slab from above (by covalent radii).", "energies_eV": {"barrier for hopping, in the easiest direction": {"r²SCAN+rVV10": 0.043, "PBEsol": 0.059, "RPBE": 0.22}, "adsorption energy": {"r²SCAN+rVV10": -2.82, "PBEsol": -3.161, "RPBE": -2.237}}, "agreement_between_methods": ["The barrier for hopping spans 0.177 eV among these 3 methods, or 165% of their mean size.", "The adsorption energy spans 0.924 eV among these 3 methods, or 34% of their mean size.", "They agree on the sign of each energy that more than one of them gives."], "rates_per_second": {"about": "At 25, 100, 250 and 400 °C, for crossing one copy of that saddle from the site that its barrier counts from, by transition-state theory with no tunnelling or recrossing. Every method takes r²SCAN+rVV10's prefactors, which treat the adatom alone, on a held slab, as a quantum harmonic oscillator. The prefactors haven't been checked against measurements, and an error of 0.1 eV in a barrier changes a rate 49-fold at 25 °C and 5.6-fold at 400 °C.", "hopping, in the easiest direction": {"prefactor": "2.4e12, 2.4e12, 2.4e12, 2.4e12 (from vibrations of 2.3, 2.4 and 4.7 THz at the site, and 2.5 and 4.6 THz across the saddle)", "note": "The barrier is under 3 kT from 25 °C in r²SCAN+rVV10 and PBEsol. The motion is then no longer by separate hops, and the rate is only a scale.", "r²SCAN+rVV10": "4.5e11, 6.3e11, 9.2e11, 1.1e12", "PBEsol": "2.4e11, 3.8e11, 6.5e11, 8.6e11", "RPBE": "4.6e8, 2.6e9, 1.8e10, 5.4e10", "fastest_over_slowest": "9.8e2, 2.5e2, 51, 21"}}, "routes_in_r²SCAN+rVV10": {"barrier for hopping, in the easiest direction": "Routes of this height span the whole plane. On the corrected potential one of them has 4 moves, of 0.9, 0.9, 0.7 and 0.7 Å, and advances by (1.3, -2.3) Å."}, "sites_and_saddles_in_r²SCAN+rVV10": {"lowest site": {"nearest_neighbours_A": "2 Au at 2.65, 1 Au at 2.80, 1 Au at 2.83", "height_over_the_clean_slab's_outermost_atom_A": 2.14, "most_displaced_atom_of_the_slab": "Au, by 0.77 Å", "adatom's_Bader_charge_e": 0.43, "adatom's_Hirshfeld_moment_muB": 2.84, "cell's_moment_muB": 2.99, "change_in_the_work_function_eV": -0.58, "atoms_around_the_adatom_A": "Ru 0.00 0.00 0.00; Au 0.56 -1.26 -2.26; Au -0.81 1.11 -2.26; Au -2.11 -1.22 -1.38; Au 1.90 1.10 -1.79; Au 0.58 3.44 -2.15; Au 3.27 -1.22 -2.15"}, "saddle of the hop": {"energy_over_the_lowest_site_eV": 0.043, "place": "0.3 Å from a bridge", "nearest_neighbours_A": "2 Au at 2.65, 1 Au at 2.80", "height_over_the_clean_slab's_outermost_atom_A": 2.14, "most_displaced_atom_of_the_slab": "Au, by 0.19 Å", "adatom's_Bader_charge_e": 0.42, "adatom's_Hirshfeld_moment_muB": 2.93, "cell's_moment_muB": 3.03, "change_in_the_work_function_eV": -0.68, "adatom's_rough_share_of_the_motion_along_the_path": 0.64, "atoms_around_the_adatom_A": "Ru 0.00 0.00 0.00; Au 0.99 -1.03 -2.23; Au -0.40 1.37 -2.23; Au -1.73 -1.00 -1.96; Au 2.30 1.33 -2.01; Au -0.39 -3.35 -2.14; Au -3.09 1.34 -2.14"}, "other site 1": {"energy_over_the_lowest_site_eV": 0.026, "place": "an hcp hollow (above an atom of the second layer)", "nearest_neighbours_A": "1 Au at 2.68, 2 Au at 2.69", "height_over_the_clean_slab's_outermost_atom_A": 2.15, "most_displaced_atom_of_the_slab": "Au, by 0.04 Å", "adatom's_Bader_charge_e": 0.42, "adatom's_Hirshfeld_moment_muB": 2.95, "cell's_moment_muB": 3.03, "change_in_the_work_function_eV": -0.7, "atoms_around_the_adatom_A": "Ru 0.00 0.00 0.00; Au 0.00 1.58 -2.17; Au -1.38 -0.80 -2.16; Au 1.37 -0.80 -2.16; Au 2.70 1.55 -2.12; Au -2.70 1.55 -2.12; Au 0.00 -3.13 -2.13"}}, "clean_surface": {"work_function_eV": {"r²SCAN+rVV10": 5.12, "PBEsol": 5.16, "RPBE": 4.87}, "top_layer's_d_band_centre_from_the_Fermi_level_eV": {"r²SCAN+rVV10": {"Au": -4.28}}}, "free_atom": {"moment_muB": {"r²SCAN+rVV10": 4.0, "PBEsol": 4.0, "RPBE": 4.0}}, "run_times": ["r²SCAN+rVV10 relaxation of a bulk metal in the DFT code (2 atoms): 12 s on 8 vCPUs (AMD EPYC).", "r²SCAN+rVV10 relaxation of a clean slab (64 atoms): 328 s on 16 vCPUs (AMD EPYC).", "search for sites and paths on the learned potential PET-MAD-S v1.6.0 (65 atoms): 1,352 s on 8 vCPUs (AMD EPYC).", "r²SCAN+rVV10 single points that steer the search in the DFT code, 15 runs (65 atoms): 69 to 275 s each on 16 vCPUs (AMD EPYC).", "search for sites and paths on the learned potential PET-OMat-S v1.0.0, corrected to the DFT points so far, 4 runs (65 atoms): 236 to 389 s each on 8 vCPUs (AMD EPYC, Intel Xeon).", "r²SCAN+rVV10 points that settle a minimum, and its search for lower states, in the DFT code, 2 runs (65 atoms): 235 to 241 s each on 16 vCPUs (AMD EPYC).", "r²SCAN+rVV10 points that settle a saddle, and its search for lower states, in the DFT code, 2 runs (65 atoms): 372 to 380 s each on 16 vCPUs (AMD EPYC).", "r²SCAN+rVV10 single point of a clean slab, with the search for lower states, in the DFT code (64 atoms): 327 s on 16 vCPUs (AMD EPYC).", "r²SCAN+rVV10 states of a free atom in the DFT code (1 atoms): 40 s on 8 vCPUs (AMD EPYC).", "r²SCAN+rVV10 single points for the adatom's vibrations in the DFT code, 2 runs (65 atoms): 425 to 508 s each on 16 vCPUs (AMD EPYC).", "PBEsol relaxation of a bulk metal in the DFT code (2 atoms): 8 s on 8 vCPUs (AMD EPYC).", "PBEsol relaxation of a clean slab, 2 runs (64 atoms): 17 to 185 s each on 16 vCPUs (AMD EPYC).", "PBEsol single point of a clean slab, with the search for lower states, in the DFT code (64 atoms): 169 s on 16 vCPUs (AMD EPYC).", "PBEsol states of a free atom in the DFT code (1 atoms): 14 s on 8 vCPUs (AMD EPYC).", "PBEsol points that settle a minimum, and its search for lower states, in the DFT code, 2 runs (65 atoms): 273 to 665 s each on 16 vCPUs (AMD EPYC).", "PBEsol points that settle a saddle, and its search for lower states, in the DFT code, 2 runs (65 atoms): 251 to 307 s each on 16 vCPUs (AMD EPYC).", "RPBE relaxation of a bulk metal in the DFT code (2 atoms): 8 s on 8 vCPUs (AMD EPYC).", "RPBE relaxation of a clean slab, 2 runs (64 atoms): 18 to 191 s each on 16 vCPUs (AMD EPYC).", "RPBE single point of a clean slab, with the search for lower states, in the DFT code (64 atoms): 178 s on 16 vCPUs (AMD EPYC).", "RPBE states of a free atom in the DFT code (1 atoms): 16 s on 8 vCPUs (AMD EPYC).", "RPBE points that settle a minimum, and its search for lower states, in the DFT code, 2 runs (65 atoms): 341 to 444 s each on 16 vCPUs (AMD EPYC).", "RPBE points that settle a saddle, and its search for lower states, in the DFT code, 2 runs (65 atoms): 378 to 693 s each on 16 vCPUs (AMD EPYC)."]}